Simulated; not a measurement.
{"formula": "Ba2CoN2", "space_group": "C2/m", "property": "band gap", "method": {"name": "HSE06, without phonons or spin–orbit coupling", "program": "dft", "known_error": "In our tests on 44 magnetic insulators of 3d metals, HSE06 missed the measured gap, mostly an edge of absorption, by 0.7 eV on average, and was usually too wide."}, "notes": ["HSE06 can open a false gap in a magnetic chalcogenide, pnictide or intermetallic compound of V, Cr, Fe, Co or Ni that is really a metal, or make a real gap far too wide: in one of our tests three times the measured one.", "Coordinates of k are in the reciprocal axes of the conventional cell.", "The remaining notes are on the crystal's structure and ground state.", "r²SCAN can choose the wrong magnetic order, or give one to a crystal that really has none."], "caution": "The crystal's structure or ground state is in some doubt; see the notes after the results.", "values": {"band_gap_eV": 1.17, "gap_type": "indirect", "valence_top_at": "Γ", "conduction_bottom_at": "zone-boundary point k = (0, 0, 0.5)", "least_direct_gap_eV": 1.28, "least_direct_gap_at": "zone-boundary point k = (1, 0, −0.5)"}, "structure": {"cell": {"a": 11.787, "b": 5.692, "c": 7.65, "beta": 127.31}, "sites": [["Ba", "4i", 0.0659, 0, 0.3018], ["Ba", "4i", 0.3142, 0, 0.908], ["Co", "4i", 0.3743, 0, 0.3737], ["N", "4i", 0.194, 0, 0.1138], ["N", "4i", 0.4779, 0, 0.6701]], "relaxed_in": "r²SCAN", "starting_structure": "a calculated one from the Alexandria database"}, "ground_state": {"method": "r²SCAN", "program": "dft", "energy_above_hull_meV_per_atom": 45, "band_gap_eV": 0.22, "magnetic_order": "antiferromagnetic"}, "notes_on_the_results": {"notes": ["The remaining notes are on the crystal's structure and ground state.", "Another structure of this formula, one from the Materials Project in space group I4/mmm, lies 20 meV per atom below the crystal.", "Calculated moments can open a gap as narrow as this crystal's in one that is really a metal, as r²SCAN's do in TaSe₂, though a real gap may also be wider."]}, "run_times": {"this_property": ["HSE06 single point with band energies (10 atoms, 36 k-points, bands at 4 k-points, spin-polarised): 42 s on 16 vCPUs (AMD EPYC)."]}}